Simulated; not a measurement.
{"formula": "Ti3O", "space_group": "P-31c", "property": "dilute substitutional solute", "of": {"solute": "Si"}, "method": {"name": "r²SCAN supercell, relaxed in a fixed cell and corrected for its strain", "program": "dft", "known_error": "In pure non-magnetic metals, plain r²SCAN missed 22 measured heats of solution by 0.13 eV on average and up to 0.5, 32 changes of volume by 0.6 Å³ and up to 3.8, with transition metals' the worst, and 18 bindings with a vacancy by 0.07 eV and up to 0.2, and all three heats at saturation were 0.3 to 0.7 eV too high; no compound was checked."}, "notes": ["One atom of Si took the place of one of Ti or O in a supercell of 64 atoms that repeats every 9.5 Å, and the atoms were relaxed in the fixed cell. Each of three unlike sites was calculated.", "An element's sites are numbered in the order in which the structure lists them.", "The remaining notes are on the crystal's structure and ground state.", "A real form can lie above another if it is made at high pressure or temperature. DFT can also misrank two forms, as r²SCAN puts rutile above anatase, and hcp Co above bcc."], "caution": "The crystal's structure or ground state is in some doubt; see the notes after the results.", "structure": {"cell": {"a": 5.133, "c": 9.467}, "sites": [["Ti", "12i", -0.0066, 0.3273, 0.6174], ["O", "2a", 0, 0, 0.25], ["O", "2c", "1/3", "2/3", 0.25]], "relaxed_in": "r²SCAN", "starting_structure": "a measured one from the Crystallography Open Database"}, "values": {"replaces": "Ti", "heat_of_solution_from_its_element_eV": 0.46, "chemical_potential_of_the_replaced_atom_for_that_heat_from_its_element_eV": -0.14, "heat_of_solution_at_saturation_eV": 2.36, "change_of_volume_Å3_per_solute_atom": 0.2}, "ground_state": {"method": "r²SCAN", "program": "dft", "energy_above_hull_meV_per_atom": 6, "magnetic_order": "none"}, "notes_on_the_results": {"notes": ["Its heat of solution on Ti is 0.46 eV, counted from Si (space group Fd-3m). That is for the growth of the host that favours the solute most, with a chemical potential, counted from the element at 0 K, of −0.14 eV for Ti, in equilibrium with solid Ti₂O (structure by analogy). The heat would be 1.66 eV on O1 and 1.77 eV on O2, in the growth that favours each. So those differences needn't be site preferences. The Si prefers the site of Ti to that of O1 by 1.52 eV where the host is grown poorest in Ti, and the site of Ti to that of O1 by 1.09 eV where it is poorest in O. At saturation the heat on Ti is 2.36 eV, with chemical potentials, counted from the elements at 0 K, of −1.90 eV for Si and −0.14 eV for Ti, in equilibrium with solid Ti₂O (structure by analogy) and solid Ti₅Si₃ from the Materials Project. That heat depends on how stable solid Ti₂O really is, for which only a predicted structure was used. The higher the heat at saturation, the less dissolves.", "With the Si on Ti, relaxing moves the nearest atoms: 2 O by 0.20 Å outwards. The Si ends 0.54 Å off the site, and as nearest neighbours has 7 Ti at 2.51 to 2.90 Å and 2 O at 2.73 Å. By the cell's stress and the host's bulk modulus, each atom of Si would hardly change the crystal's volume, by 0.2 Å³. This state has no moments, and no run started with one on the solute.", "On O1 the Si would change the volume by +15.6 Å³, and has 6 Ti at 2.33 Å. On O2 it would change the volume by +15.9 Å³, and has 6 Ti at 2.33 Å.", "No site between the atoms was calculated. Each cell was relaxed again after the Si had been pushed 0.3 Å off its place, so that no symmetry could hold it. That gained no more than 0.02 eV. A lower form may still have been missed. Zero-point motion and the entropy of vibrations are left out.", "The remaining notes are on the crystal's structure and ground state.", "The crystal lies 6 meV per atom above another structure of this formula, one from our own calculations in space group Cmmm."]}, "run_times": {"this_property": ["Choice of a supercell: 3 s on 16 vCPUs (Intel Xeon).", "r²SCAN single point (16 atoms, 864 k-points): 36 s on 4 vCPUs (Intel Xeon 6975P-C).", "r²SCAN single point, 8 runs: from 15 s (16 atoms, 864 k-points) to 5.8 min (64 atoms, 6×6×6 k-mesh) on 16 vCPUs (AMD EPYC), summing to 16 min.", "r²SCAN relaxation in a fixed cell, 9 runs (64 atoms, 3×3×3 k-mesh): from 69 s (5 steps) to 2.5 min (6 steps) on 16 vCPUs (AMD EPYC), summing to 16 min.", "Together these used 8.7 vCPU-hours.", "Its runs, timed or not, include those on the perfect crystal, but not any shared ones behind its elements' energies and its competing phases."]}}